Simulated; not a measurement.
{"formula": "Na2BiAuCl6", "space_group": "P1", "property": "band gap", "method": {"name": "HSE06, without phonons or spin–orbit coupling, but for the values that name the coupling", "program": "dft", "known_error": "In our tests on 56 compounds of Tl, Pb or Bi, HSE06 without spin–orbit coupling missed the measured gap by 0.5 eV on average, and was usually too wide."}, "notes": ["The change that spin–orbit coupling makes to the gap is from HSE06 made self-consistent with it.", "In our tests on 16 gaps under 4 eV, HSE06 with the coupling was 0.2 eV narrower than measured on average, and it can be 1 eV narrower in an ionic crystal.", "Coordinates of k are in the reciprocal axes of the conventional cell."], "structure": {"cell": {"a": 6.929, "b": 6.982, "c": 7.379, "alpha": 90.9, "beta": 115.04, "gamma": 120.85}, "sites": [["Na", "1a", 0, 0, 0], ["Na", "1a", 0.0547, 0.5031, 0.5533], ["Bi", "1a", 0.6501, 0.3057, 0.9512], ["Au", "1a", 0.6451, 0.8833, 0.2548], ["Cl", "1a", 0.1252, 0.4074, 0.2228], ["Cl", "1a", 0.1763, 0.224, 0.7461], ["Cl", "1a", 0.4974, 0.111, 0.2595], ["Cl", "1a", 0.5303, 0.9276, 0.7269], ["Cl", "1a", 0.8255, 0.5827, 0.7461], ["Cl", "1a", 0.8651, 0.7234, 0.261]], "relaxed_in": "r²SCAN+rVV10", "starting_structure": "a calculated one from the Alexandria database"}, "values": {"band_gap_eV": 4.3, "gap_type": "indirect", "valence_top_at": "zone-boundary point k = (0.5, 0, 0)", "conduction_bottom_at": "zone-boundary point k = (0, 0, 0.5)", "least_direct_gap_eV": 4.4, "least_direct_gap_at": "zone-boundary point k = (0.5, 0, −0.5)", "band_gap_with_spin_orbit_eV": 3.22, "least_direct_gap_with_spin_orbit_eV": 3.3}, "ground_state": {"method": "r²SCAN+rVV10", "program": "dft", "energy_above_hull_meV_per_atom": 53, "band_gap_eV": 3.54, "band_gap_with_spin_orbit_eV": 2.51, "magnetic_order": "none"}, "run_times": {"this_property": ["HSE06 single point with band energies, 2 runs (10 atoms, 3×3×3 k-mesh): 14 s (bands at 5 k-points) and 29 s (bands at 8 k-points) on 16 vCPUs (Intel Xeon).", "HSE06+SOC single point with band energies (10 atoms, 3×3×3 k-mesh, bands at 5 k-points): 3.1 min on 16 vCPUs (Intel Xeon).", "Together these used 62 vCPU-minutes."]}}